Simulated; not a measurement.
{"formula": "SrSn2Bi2", "space_group": "P2_1/m", "property": "relaxed structure and formation energy", "method": {"name": "r²SCAN+rVV10", "program": "dft"}, "notes": ["A learned potential took the relaxation's first steps, and DFT finished it. No distortion of lower symmetry was looked for, except any that an order of spins or orbitals brings, so the crystal may be unstable against one.", "The values with spin–orbit coupling rest on a further run, with no atom moved. All the others leave it out.", "The hull is built from a list of measured and predicted phases of these elements, in the same method. Most of those were relaxed by a learned potential and then loosely by DFT, which in a few left the potential's cell as it was.", "Without spin–orbit coupling, which lowers free atoms of Tl, Pb, Bi and Po, the cohesive energy is too high.", "The states at the Fermi level are averaged over about 0.1 eV.", "A label such as Sn1 counts that element's sites, in the structure's order.", "The formation energy is relative to fcc Sr (ferromagnetic in r²SCAN+rVV10, unlike the real metal; the moments lower that metal by about 8 meV per Sr atom), grey Sn and rhombohedral Bi."], "caution": "Some of these results are doubtful; see the notes after them.", "values": {"formation_energy_eV_per_atom": -0.346, "energy_above_hull_meV_per_atom": 90, "cohesive_energy_eV_per_atom": 3.14, "band_gap_eV": 0.0, "states_at_fermi_level_per_eV_per_atom": 0.36, "unenhanced_sommerfeld_coefficient_mJ_per_K2_per_mol_of_atoms": 0.85, "density_g_per_cm3": 7.84, "volume_Å3_per_atom": 31.48, "magnetic_order": "none", "formation_energy_with_spin_orbit_eV_per_atom": -0.35, "band_gap_with_spin_orbit_eV": 0.0, "states_at_fermi_level_with_spin_orbit_per_eV_per_atom": 0.39, "dimensions_of_bonding": 3, "is_polar": false, "nearest_neighbours_Å": {"Sn–Sn": 2.99, "Sn–Bi": 3.12, "Bi–Bi": 3.16, "Sr–Bi": 3.5}, "neighbours": {"Sr": "8 Bi at 3.50 to 3.72 Å and 4 Sn (1 at 3.62, 1 at 3.66 and 2 at 3.75 Å) [distorted cuboctahedron]", "Sn1": "5 Sn (1 at 2.99, 2 at 3.12 and 2 at 3.55 Å), 2 Bi at 3.12 Å and 2 Sr at 3.62 and 3.66 Å", "Sn2": "5 Sn (1 at 2.99, 2 at 3.12 and 2 at 3.18 Å), 1 Bi at 3.36 Å and 2 Sr at 3.75 Å", "Bi1": "3 Sn (2 at 3.12 and 1 at 3.36 Å), 4 Sr (2 at 3.50 and 2 at 3.52 Å) and 2 Bi at 3.65 Å", "Bi2": "4 Bi (2 at 3.16 and 2 at 3.65 Å, the nearest two 92° apart) and 4 Sr (1 at 3.59, 2 at 3.67 and 1 at 3.72 Å)"}, "lowest_mixture_of_other_formulas": [{"formula": "SrBi2", "space_group": "P2_1/m", "share_of_atoms": 0.6, "formation_energy_eV_per_atom": -0.726, "structure_is_by_analogy": true}, {"formula": "Sn", "share_of_atoms": 0.4}], "energy_above_that_mixture_meV_per_atom": 90}, "structure": {"cell": {"a": 5.311, "b": 4.535, "c": 13.318, "beta": 101.08}, "sites": [["Sr", "2e", 0.1227, 0.25, 0.2947], ["Sn", "2e", 0.5354, 0.25, 0.1043], ["Sn", "2e", 1.0865, 0.25, 0.9303], ["Bi", "2e", 0.3931, 0.25, 0.7322], ["Bi", "2e", 0.6989, 0.25, 0.487]], "relaxed_in": "r²SCAN+rVV10", "before_relaxation": {"source": "a calculated one from the Alexandria database", "space_group": "P2_1/m", "cell": {"a": 5.016, "b": 4.72, "c": 13.669, "beta": 99.95}, "sites": [["Sr", "2e", 0.1354, 0.25, 0.3036], ["Sn", "2e", 0.5367, 0.25, 0.0951], ["Sn", "2e", 0.9937, 0.25, 0.9189], ["Bi", "2e", 0.3873, 0.25, 0.7411], ["Bi", "2e", 0.7216, 0.25, 0.4926]]}}, "notes_on_the_results": {"notes": ["The crystal's relaxation moved far from the starting structure.", "Without a learned potential's first steps, DFT ends in a similar structure, which isn't clearly lower.", "Another structure of this formula, one built by analogy with a form of SrSn₂As₂, in space group R-3m, lies 34 meV per atom below the crystal. That structure has a formation energy of −0.379 eV per atom and 33.7 Å³ per atom, and is listed with 5 atoms in its primitive cell. On its own mesh of k-points, that structure's gap is 0.1 eV in r²SCAN+rVV10 (a full calculation, which looks between those k-points, may find it up to 1 eV narrower, or closed).", "No moments survive from a start with parallel spins."], "on_the_method": {"known_error": "On compounds with a large volume per atom in our tests, it missed measured formation enthalpies by 0.06 eV per atom and volumes by 1.7% on average. Its competing phases and elements may have used any of our builds. Put on one zero, their energies agreed within 0.13 meV per atom in nine of ten, but about one magnetic run in fifty ended in another state."}}, "run_times": {"relaxation_and_ground_state": ["The learned potential PET-MAD, first guess at the structure, which DFT may not use (10 atoms): 9 s on 4 vCPUs (Intel Xeon).", "r²SCAN+rVV10 single point, 4 runs (10 atoms): from 12 s (112 k-points, light settings) to 20 s (32 k-points, spin-polarised) on 4 vCPUs (AMD EPYC), summing to 65 s.", "r²SCAN+rVV10 single point, 4 runs (10 atoms): from 10 s (112 k-points, spin-polarised, light settings) to 15 s (288 k-points) on 16 vCPUs (AMD EPYC), summing to 47 s.", "r²SCAN+rVV10 relaxation, 5 runs (10 atoms): from 11 s (50 k-points, 8 steps) to 35 s (120 k-points, 13 steps) on 16 vCPUs (AMD EPYC), summing to 1.9 min.", "r²SCAN+rVV10 single point with band energies (10 atoms, 140 k-points, bands at 190 k-points): 20 s on 16 vCPUs (AMD EPYC).", "r²SCAN+rVV10 single point with density of states (10 atoms, 72 k-points, 576-point k-mesh for the density of states): 15 s on 16 vCPUs (AMD EPYC).", "r²SCAN+rVV10+SOC single point with density of states (10 atoms, 72 k-points, 576-point k-mesh for the density of states): 44 s on 16 vCPUs (AMD EPYC).", "Together these used 68 vCPU-minutes."]}}